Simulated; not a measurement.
{"formula": "Rb2HgF4", "space_group": "I4/mmm", "property": "orbital make-up of the electronic states", "method": {"name": "r²SCAN, with Löwdin's projections of the states", "program": "our DFT code", "known_error": "In our tests on 61 crystals, our DFT code and VASP agreed within 0.05 eV on a centre and 1 point on a share nine times in ten, but another choice of orbitals often changes a share by 10 to 60% of itself, and typically moves a centre by 0.1 eV, or by 0.3 for an early metal's d and 0.7 for a metal's p."}, "notes": ["Our DFT code projects the states on free atoms' orbitals, made orthogonal by Löwdin's method, and our own script averages over energy, so counts and shares are approximate.", "A shell's centre is the mean energy of the middle 80% of its filled states, over all its element's atoms, and its marks are the means around their 10% and 90% points. Its count includes its share of the bonds, so a formally empty shell has one too.", "What a shell has below the lowest energy that is counted, as in the 2s bands of N, O and F, is left out, so its count can be short.", "Energies are from the valence-band top, and states are counted down to −12 eV, or −17 for Rb 4p and Hg 5d. A shell may have gaps between its marks, so its centre is a mean and needn't be a level. Weight in a distant band can pull a mark far out, and the centre too.", "The shares of the highest filled and the lowest empty state are means over any states that are degenerate with them. Those within 0.3 eV can differ, since a flatter band nearby can outweigh that state.", "These states are calculated without spin–orbit coupling, which would split Hg 5d and Rb 4p.", "The remaining notes are on the crystal's structure and ground state.", "A real form can lie above another if it is made at high pressure or temperature. DFT can also misrank two forms, as r²SCAN puts rutile above anatase, and hcp Co above bcc.", "The gap of a halide in r²SCAN is typically 25 to 35% too narrow, by our tests.", "With spin–orbit coupling a gap in r²SCAN is usually too narrow, so it needn't be nearer the real one than the gap without."], "caution": "Some of these results are doubtful; see the notes after them.", "values": {"filled_shells": {"Rb 4p": {"electrons_per_atom": 6.0, "centre_eV": -8.99, "lower_mark_eV": -9.1, "upper_mark_eV": -8.8}, "Hg 5d": {"electrons_per_atom": 9.9, "centre_eV": -4.29, "lower_mark_eV": -5.6, "upper_mark_eV": -1.4}, "F 2p": {"electrons_per_atom": 5.8, "centre_eV": -2.54, "lower_mark_eV": -4.9, "upper_mark_eV": -1.5}}, "shares_within_0.3_eV_of_the_valence_band_top_percent": {"F 2p": 63, "Hg 5d": 35, "the rest": 2}, "shares_within_0.3_eV_of_the_conduction_band_bottom_percent": {"F 2p": 17, "Hg 5d": 2, "the rest": 81}, "shares_of_the_highest_filled_state_percent": {"F 2p": 61, "Hg 5d": 38}, "shares_of_the_lowest_empty_state_percent": {"F 2p": 15, "Hg 5d": 2, "the rest": 83}}, "structure": {"cell": {"a": 4.582, "c": 13.748}, "sites": [["Rb", "4e", 0, 0, 0.3594], ["Hg", "2a", 0, 0, 0], ["F", "4c", 0, 0.5, 0], ["F", "4e", 0, 0, 0.1631]], "relaxed_in": "r²SCAN", "starting_structure": "a calculated one from the Materials Project"}, "ground_state": {"method": "r²SCAN", "program": "our DFT code", "energy_above_hull_meV_per_atom": 6, "magnetic_order": "none"}, "notes_on_the_results": {"notes": ["The highest energy at which Rb 4p holds most of the states is −8.77 eV, and the next band begins 2.50 eV above that.", "The rest of the states lies in shells that aren't named, such as most elements' outer s, or in no orbital, as between the atoms. At the conduction-band bottom it is so large that the named shells are a poor description. Most metals' empty p shells aren't projected on, so their neighbours' counts and shares take in part of that weight.", "The remaining notes are on the crystal's structure and ground state.", "The crystal lies 6 meV per atom above another structure of this formula, one from our own calculations in space group Cmce."]}, "run_times": {"this_property": ["Our DFT code, r²SCAN single point with density of states (7 atoms, 6×6×6 k-mesh, 13×13×13 k-mesh for the density of states): 8 s on 16 vCPUs (AMD EPYC)."]}}